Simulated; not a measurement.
{"material": "amorphous SiO₂/largely crystalline HfO₂ with an oxide layer of 75% Tb and 25% Mg", "family": "dipole layers between amorphous silica and largely crystalline hafnia", "design": {"dopant": "Tb", "codopant": "Mg", "share": 25}, "added_cations_1e14_per_cm2": {"Mg": 1.81, "Tb": 5.44}, "method": "Learned potentials made this structure. NEP89 quenched the two films, and PET-MAD relaxed them, and then, with every mass set to 25 u, melted the middle of the stack at 5000 K, held it at 3200 K for 4.5 ps, cooled it to 1400 K in 9 ps and then to 100 K, and relaxed it. r²SCAN in our DFT code at 500 eV (PAW, Γ point, dipole correction) then relaxed it for up to 12 steps, towards 0.12 eV/Å. Atoms tagged 0 stayed where the potentials put them, and those tagged 2 moved as one body. The undoped stacks' and crystalline oxides' values were calculated beforehand in our DFT code, with the same PAW files. A threshold shift is the vacuum step of a blank, which is the same stack with a layer of HfO₂, less this stack's. The learned potential is poor for open 4f shells, so it melted Y in place of Tb, and only the DFT relaxation tells the two apart. There Tb is trivalent, with its 4f electrons held in the core, so their levels are left out of the gap.", "check_against_measurements": "This method missed its check: for six elements, differences between mean shifts were 0.32 V off, where 0.25 was allowed and predicting no change gives 0.44. That supports a large change's direction, and not its size. The other quantities are unchecked. No measured shift was compared for Tb.", "limits": "There is no silicon channel, gate metal or fixed charge, and the layer was put at the interface by hand. The potentials have no explicit long-range electrostatics. PET-MAD's energies favour large dipoles more than r²SCAN's do, so it probably exaggerates differences between layers. The slab's free faces can set its gap. The melt's height is fixed by an assumed volume for each oxide, which the added thickness mostly repeats.", "note": "This is one small glass. Its step scatters from glass to glass by 0.6 to 1.2 V, depending on the layer, so only the mean of many is a prediction. A state's shares are as our DFT code divides it among the atoms, and another division would give other shares.", "caution": "Some of these results are doubtful; see the notes after them.", "zero_of_the_shifts": "The blank only adds HfO₂ to HfO₂, which should shift nothing, yet its vacuum step lies 0.26 ± 0.05 V from that of the stack with no layer, for an unknown cause. So the zero of these shifts is unsure by about that much, and those from the blank were mostly more negative than the measured ones.", "threshold_shift_of_all_cells_V": {"mean": -0.389, "standard_error": 0.071, "cells": 128, "mean_from_the_stack_with_no_layer": -0.124}, "r2SCAN": {"vacuum_step_hafnia_less_silica_eV": -1.87, "slab_gap_eV": 3.904, "highest_filled_state_shares": {"O": 0.95, "Si": 0.01, "Hf": 0.02, "Mg": 0.0, "Tb": 0.03}, "lowest_empty_state_shares": {"O": 0.41, "Si": 0.0, "Hf": 0.59, "Mg": 0.0, "Tb": 0.0}, "threshold_shift_V": 0.854, "largest_force_left_eV_per_angstrom": 0.099, "dopants": {"Mg": {"effective_coordination_number": 3.61, "oxygen_bond_angstrom": 2.009, "share_of_its_oxygens_on_Si": 0.88, "share_of_its_oxygens_on_Hf": 0.0}, "Tb": {"effective_coordination_number": 5.06, "oxygen_bond_angstrom": 2.247, "share_of_its_oxygens_on_Si": 0.4, "share_of_its_oxygens_on_Hf": 0.6}}, "Si_O_Si_bridges": 43, "oxygens_on_one_Si": 11, "O_O_bonds": 0}, "structure_from_the_learned_potentials": {"cell_angstrom": [10.5, 10.5, 29.0], "elements": "O Si O O O Si Si Si Si O O Si O O O O Si O O O O O O Si O Si O O O O O Si O O O O Si O O Si O O Si O Si Si O O O Si Si Si Si O Si Si O Si O O O Si Si O O O O O O O O O O Hf O O O Hf Hf Hf O O O Hf O O O O Hf Hf Hf Hf O Hf Hf O O O O O Hf Hf O O O Hf Hf Hf O O O O O O O Hf O O O O O O O Hf O O Hf Hf Hf O O Hf O O O O Hf O O O O O O Hf Mg O O O Tb Tb O O Tb Tb Tb O O O Tb O Mg O O", "tags": "1001110111111100000110001101011101111010101110000101000111010000011100012222111221212111111121221122212122212222111211122112121221112211221122121111111111111111111", "positions_angstrom": [[4.577, 7.833, 11.821], [4.524, 10.298, 5.892], [1.972, 4.996, 6.438], [3.142, 10.49, 9.717], [4.623, 5.919, 10.222], [3.17, 3.085, 11.76], [3.104, 3.962, 7.008], [9.659, 9.53, 13.594], [5.641, 9.031, 11.404], [0.843, 8.214, 10.46], [8.347, 8.945, 14.286], [1.305, 8.123, 11.998], [2.688, 1.529, 11.695], [8.661, 4.466, 11.341], [4.598, 0.019, 7.53], [3.506, 0.895, 5.229], [0.924, 6.164, 6.903], [7.426, 4.479, 6.285], [9.435, 8.549, 8.602], [10.345, 10.356, 14.798], [5.313, 10.248, 12.41], [1.912, 10.171, 6.834], [0.801, 6.593, 8.472], [9.848, 1.529, 6.236], [8.945, 5.7, 14.086], [8.485, 4.233, 14.613], [3.828, 8.836, 5.668], [7.202, 2.288, 12.1], [4.62, 3.964, 6.341], [1.882, 3.992, 11.92], [5.915, 5.613, 12.563], [10.375, 7.499, 9.403], [3.237, 8.404, 8.186], [3.965, 3.01, 13.205], [6.831, 4.074, 14.409], [9.84, 1.11, 17.426], [2.187, 0.23, 10.955], [7.57, 10.186, 7.485], [9.254, 3.262, 13.508], [2.565, 8.672, 6.712], [2.25, 9.504, 12.108], [9.697, 3.078, 6.643], [8.599, 3.004, 12.017], [6.896, 7.982, 11.681], [5.769, 6.565, 11.233], [2.15, 1.126, 6.112], [9.974, 0.565, 7.549], [9.91, 5.659, 6.519], [6.497, 2.114, 6.872], [4.65, 4.514, 9.434], [7.138, 0.727, 6.302], [9.707, 0.663, 10.944], [8.919, 4.444, 6.991], [8.658, 4.427, 8.609], [4.135, 9.626, 8.815], [8.38, 5.305, 9.987], [5.411, 9.287, 9.788], [5.812, 5.355, 14.149], [6.092, 4.233, 8.487], [1.955, 6.795, 12.511], [2.488, 2.455, 7.008], [8.942, 10.105, 8.367], [6.124, 3.7, 6.944], [1.508, 7.546, 6.229], [8.492, 1.073, 5.457], [6.972, 6.009, 10.186], [8.643, 0.2, 9.83], [9.486, 6.468, 10.237], [3.309, 4.565, 8.473], [6.03, 0.002, 5.356], [0.724, 1.404, 5.379], [4.274, 3.369, 10.566], [3.676, 2.829, 21.953], [5.426, 3.946, 22.235], [0.179, 5.356, 21.753], [5.419, 5.317, 23.704], [3.268, 4.884, 17.533], [6.434, 8.474, 18.494], [6.741, 0.879, 19.779], [7.179, 1.363, 23.344], [7.176, 0.106, 21.762], [6.802, 0.102, 17.969], [1.925, 0.066, 23.716], [3.654, 5.158, 19.523], [7.173, 8.08, 21.945], [10.256, 6.869, 16.573], [1.57, 4.878, 14.96], [3.155, 10.346, 17.955], [1.314, 5.718, 16.711], [3.182, 0.722, 19.783], [0.135, 5.255, 19.722], [9.728, 7.862, 18.2], [3.664, 5.357, 21.753], [9.176, 2.969, 17.906], [8.93, 3.944, 22.237], [8.923, 5.319, 23.704], [8.708, 1.504, 19.625], [0.233, 4.311, 17.944], [8.931, 0.067, 23.714], [5.426, 0.067, 23.717], [5.424, 9.197, 22.244], [2.527, 8.378, 18.432], [3.673, 0.105, 21.76], [0.685, 0.312, 10.425], [0.178, 2.83, 21.955], [3.67, 6.608, 23.338], [1.926, 3.947, 22.241], [10.344, 0.317, 19.449], [0.178, 0.107, 21.756], [0.172, 8.081, 21.948], [5.43, 2.51, 23.764], [1.918, 7.76, 23.768], [9.037, 4.03, 20.108], [5.386, 4.354, 20.122], [2.076, 9.43, 20.158], [3.677, 1.36, 23.344], [1.9, 2.225, 15.866], [5.077, 8.61, 17.156], [6.281, 6.43, 18.363], [1.929, 2.509, 23.771], [5.424, 7.757, 23.766], [7.305, 3.54, 18.27], [6.302, 6.692, 14.92], [7.171, 6.61, 23.333], [1.943, 4.338, 20.151], [7.169, 5.356, 21.749], [3.235, 3.385, 15.104], [8.924, 9.198, 22.24], [0.178, 1.358, 23.344], [8.08, 8.489, 17.316], [1.455, 1.552, 19.59], [7.226, 5.048, 19.502], [7.18, 2.831, 21.95], [8.92, 7.76, 23.765], [5.695, 9.501, 20.09], [4.951, 1.659, 19.539], [1.922, 9.198, 22.241], [3.672, 8.08, 21.954], [1.088, 6.854, 18.901], [0.592, 9.395, 17.944], [1.923, 5.318, 23.715], [8.927, 2.51, 23.771], [9.143, 9.217, 19.945], [0.172, 6.612, 23.338], [3.814, 9.245, 13.359], [8.882, 3.64, 16.042], [4.755, 2.34, 15.662], [9.321, 10.476, 12.337], [8.368, 10.329, 16.113], [4.929, 0.354, 16.508], [4.384, 5.144, 14.868], [3.418, 10.1, 15.035], [4.685, 6.514, 16.635], [1.542, 0.221, 16.108], [5.821, 1.704, 13.581], [8.896, 6.405, 19.326], [3.831, 7.089, 19.204], [2.567, 7.362, 16.646], [0.577, 5.216, 13.038], [9.71, 2.24, 11.136], [7.742, 7.263, 13.691], [0.018, 8.291, 12.993], [6.646, 0.512, 15.157]]}, "structure_after_r2SCAN": {"cell_angstrom": [10.5, 10.5, 29.0], "elements": "O Si O O O Si Si Si Si O O Si O O O O Si O O O O O O Si O Si O O O O O Si O O O O Si O O Si O O Si O Si Si O O O Si Si Si Si O Si Si O Si O O O Si Si O O O O O O O O O O Hf O O O Hf Hf Hf O O O Hf O O O O Hf Hf Hf Hf O Hf Hf O O O O O Hf Hf O O O Hf Hf Hf O O O O O O O Hf O O O O O O O Hf O O Hf Hf Hf O O Hf O O O O Hf O O O O O O Hf Mg O O O Tb Tb O O Tb Tb Tb O O O Tb O Mg O O", "tags": "1001110111111100000110001101011101111010101110000101000111010000011100012222111221212111111121221122212122212222111211122112121221112211221122121111111111111111111", "positions_angstrom": [[4.677, 7.885, 11.681], [4.524, 10.298, 5.892], [1.972, 4.996, 6.438], [3.202, 10.548, 9.72], [4.663, 5.908, 10.184], [3.192, 3.207, 11.735], [3.104, 3.962, 7.008], [9.778, 9.699, 13.479], [5.732, 9.114, 11.33], [0.909, 8.245, 10.396], [8.428, 9.173, 14.14], [1.355, 8.269, 11.934], [2.664, 1.665, 11.678], [8.251, 4.511, 11.228], [4.598, 0.019, 7.53], [3.506, 0.895, 5.229], [0.924, 6.164, 6.903], [7.426, 4.479, 6.285], [9.435, 8.549, 8.602], [10.545, 10.409, 14.704], [5.31, 10.312, 12.318], [1.912, 10.171, 6.834], [0.801, 6.593, 8.472], [9.848, 1.529, 6.236], [9.096, 5.857, 13.959], [8.626, 4.379, 14.442], [3.828, 8.836, 5.668], [7.307, 2.189, 12.122], [4.62, 3.964, 6.341], [1.949, 4.183, 11.75], [6.054, 5.716, 12.41], [10.383, 7.502, 9.406], [3.237, 8.404, 8.186], [3.938, 3.156, 13.202], [6.981, 4.245, 14.3], [10.047, 1.283, 17.292], [2.207, 0.378, 10.898], [7.57, 10.186, 7.485], [9.369, 3.441, 13.291], [2.565, 8.672, 6.712], [2.245, 9.667, 12.06], [9.697, 3.078, 6.643], [8.576, 3.089, 11.883], [7.012, 8.144, 11.652], [5.814, 6.659, 11.096], [2.15, 1.126, 6.112], [9.974, 0.565, 7.549], [9.91, 5.659, 6.519], [6.497, 2.114, 6.872], [4.66, 4.507, 9.413], [7.138, 0.727, 6.302], [9.771, 0.842, 10.828], [8.919, 4.444, 6.991], [8.658, 4.427, 8.609], [4.135, 9.626, 8.815], [8.312, 5.403, 9.903], [5.465, 9.326, 9.717], [5.98, 5.524, 13.999], [6.092, 4.233, 8.487], [2.102, 7.061, 12.594], [2.488, 2.455, 7.008], [8.942, 10.105, 8.367], [6.124, 3.7, 6.944], [1.508, 7.546, 6.229], [8.492, 1.073, 5.457], [7.006, 6.327, 9.942], [8.675, 0.211, 9.834], [9.548, 6.428, 10.273], [3.309, 4.565, 8.473], [6.03, 0.002, 5.356], [0.724, 1.404, 5.379], [4.338, 3.37, 10.562], [3.896, 3.018, 21.804], [5.646, 4.135, 22.086], [0.399, 5.545, 21.604], [5.639, 5.506, 23.555], [3.482, 5.011, 17.331], [6.651, 8.656, 18.372], [6.963, 1.067, 19.638], [7.399, 1.552, 23.195], [7.397, 0.295, 21.613], [7.05, 0.266, 17.855], [2.145, 0.256, 23.567], [3.879, 5.283, 19.344], [7.394, 8.269, 21.796], [10.449, 7.072, 16.404], [1.726, 5.042, 14.855], [3.313, 10.503, 17.824], [1.496, 5.93, 16.576], [3.378, 0.88, 19.636], [0.343, 5.435, 19.574], [9.924, 8.041, 18.04], [3.884, 5.546, 21.604], [9.401, 3.155, 17.722], [9.15, 4.134, 22.088], [9.143, 5.508, 23.556], [8.913, 1.703, 19.482], [0.429, 4.512, 17.785], [9.152, 0.256, 23.565], [5.647, 0.256, 23.568], [5.644, 9.386, 22.096], [2.729, 8.538, 18.286], [3.893, 0.294, 21.612], [0.736, 0.466, 10.284], [0.399, 3.019, 21.806], [3.89, 6.797, 23.189], [2.147, 4.136, 22.092], [10.538, 0.501, 19.296], [0.398, 0.296, 21.608], [0.392, 8.27, 21.799], [5.65, 2.699, 23.615], [2.139, 7.949, 23.619], [9.254, 4.223, 19.966], [5.613, 4.513, 19.972], [2.306, 9.587, 20.021], [3.898, 1.549, 23.195], [2.077, 2.434, 15.902], [5.256, 8.807, 17.088], [6.479, 6.612, 18.234], [2.149, 2.698, 23.622], [5.644, 7.946, 23.617], [7.536, 3.746, 18.103], [6.474, 6.88, 14.742], [7.391, 6.799, 23.184], [2.159, 4.526, 19.992], [7.389, 5.545, 21.6], [3.41, 3.612, 15.157], [9.144, 9.387, 22.092], [0.398, 1.547, 23.196], [8.271, 8.648, 17.168], [1.661, 1.722, 19.469], [7.446, 5.231, 19.348], [7.4, 3.02, 21.802], [9.14, 7.948, 23.616], [5.902, 9.689, 19.957], [5.149, 1.794, 19.277], [2.142, 9.387, 22.092], [3.892, 8.269, 21.805], [1.271, 7.032, 18.727], [0.788, 9.57, 17.821], [2.143, 5.507, 23.566], [9.148, 2.699, 23.622], [9.327, 9.418, 19.807], [0.392, 6.8, 23.189], [3.847, 9.329, 13.287], [9.089, 3.753, 15.847], [4.955, 2.577, 15.62], [9.567, 10.772, 12.308], [8.531, 10.512, 15.977], [5.122, 0.615, 16.506], [4.551, 5.338, 14.717], [3.644, 10.362, 14.912], [4.913, 6.708, 16.48], [1.734, 0.405, 15.992], [5.777, 1.737, 13.486], [9.103, 6.594, 19.183], [4.002, 7.204, 19.048], [2.78, 7.548, 16.494], [0.726, 5.408, 12.966], [9.676, 2.433, 10.892], [7.904, 7.461, 13.487], [-0.016, 8.395, 12.816], [6.772, 0.697, 15.081]]}, "notes_on_the_results": {"known_limit": "Where our DFT code holds a lanthanide's 4f shell in the core, it uses pslibrary's PAW files with an added f projector. That projector was set by agreement with VASP, so a repeat in VASP isn't wholly independent. "}, "run_times": ["melt and quench of 2 cells with the learned potential PET-MAD, 64 runs (163 atoms): 2,876 to 5,284 s each on 4 vCPUs (AMD EPYC, Intel Xeon).", "r²SCAN relaxation in our DFT code, 128 runs (163 atoms): 132 to 1,214 s each on 16 vCPUs (AMD EPYC, Intel Xeon).", "HSE06 single point in our DFT code, 4 runs (163 atoms): 536 to 1,090 s each on 16 vCPUs (AMD EPYC, Intel Xeon)."]}